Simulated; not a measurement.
{"formula": "HfS2", "space_group": "P-3m1", "property": "self-trapping of a carrier as a small polaron", "of": {"carrier": "electron"}, "method": {"name": "r²SCAN+rVV10 supercell at one k-point, searched from several distortions in PBEsol, with the carrier's self-interaction avoided by taking its energy from an orbital of the distorted, neutral cell and its forces from a run with a twentieth of it", "program": "VASP 6.6.1, with our DFT code for the permittivities", "known_error": "In 34 cases in oxides and halides, of which only three were free holes, it agreed with measurement on whether a carrier traps itself."}, "notes": ["A starting distortion around a single atom was calculated for Hf, and for no other element.", "The values leave out spin–orbit coupling.", "The remaining notes are on the crystal's structure and ground state.", "A crystal with this formula and space group has been made, but this one began from another, predicted structure, and needn't have the same arrangement of atoms.", "The gap in r²SCAN+rVV10 is typically 20 to 30% too narrow, by our tests."], "caution": "The crystal's structure or ground state is in some doubt; see the notes after the results.", "values": {"trapping_energy_eV": 0.0}, "structure": {"cell": {"a": 3.63, "c": 5.88}, "sites": [["Hf", "1a", 0, 0, 0], ["S", "2d", "1/3", "2/3", 0.2446]], "relaxed_in": "r²SCAN+rVV10", "starting_structure": "a guess, made by putting other elements into another crystal's structure, and relaxing or resizing it with learned potentials"}, "ground_state": {"method": "r²SCAN+rVV10", "program": "our DFT code", "energy_above_hull_meV_per_atom": 0, "magnetic_order": "none"}, "notes_on_the_results": {"notes": ["The supercell has 54 atoms, and its images lie 10.9 Å apart. In that cell, at one mean-value k-point, away from Γ, VASP relaxed two starting distortions with PBEsol, in which none bound the electron, and then the likeliest of them with r²SCAN+rVV10. In r²SCAN+rVV10, at that k-point, the undistorted cell's lowest empty orbital is 82% on Hf and 18% on S, counting only what lies within spheres about the atoms, which would miss much of it if it is s-like.", "No self-trapped electron was found. From the likeliest starting structure it spread too far to count as localised in both functionals, even when the forces that it exerts on the atoms were artificially increased. So the trapping energy is given as 0. A large polaron, wider than the cell, isn't ruled out.", "The remaining notes are on the crystal's structure and ground state.", "The crystal's relaxation began in space group P-3m1 with 9 atoms in the primitive cell, and ended within 0.03 Å of a smaller cell in that group.", "Only estimates put some other structures of this formula higher, so one may still be lower. They rest on stored DFT results in our DFT code's r²SCAN, shifted by a fit to the scale of our DFT code's r²SCAN+rVV10. Only the shift depends on structures that a learned potential relaxed."]}, "run_times": {"this_property": ["Our DFT code, r²SCAN single point, 2 runs (3 atoms): 4 s (196 k-points) and 5 s (700 k-points) on 4 vCPUs (AMD EPYC).", "Our DFT code, r²SCAN single point with band energies, 2 runs (3 atoms, 196 k-points): 6 s (bands at 119 k-points) and 6 s (bands at 61 k-points) on 4 vCPUs (AMD EPYC).", "Our DFT code, r²SCAN DFPT Γ-point phonons, permittivity and Born charges with their ground state (3 atoms, 288 k-points, further k-points of its own for the field's response): 27 s on 4 vCPUs (AMD EPYC)."]}}